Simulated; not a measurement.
{"formula": "DyTmO2(CN2)", "space_group": "P3m1", "property": "refractive index and optical absorption", "method": {"name": "r²SCAN by independent particles, moved to HSE06's gap, without excitons, local fields, phonons or spin–orbit coupling", "program": "our DFT code", "known_error": "We have no test with 4f electrons held in the core, and in our tests on 54 other crystals with direct gaps over 1.2 eV, it missed the refractive index measured below the gap by 3% on average."}, "notes": ["The remaining notes are on the crystal's structure and ground state.", "Dy and Tm are calculated as trivalent, with their 4f electrons held in the core, so those moments and levels are left out. Their PAW files are pslibrary's, regenerated with an added f projector that was set by agreement with VASP.", "Tm's empty 4f level may really lie below the conduction band, and narrow the gap.", "The gap in r²SCAN is usually too narrow, unless a real 4f level lies inside it."], "structure": {"cell": {"a": 3.668, "c": 8.119}, "sites": [["Dy", "1a", 0, 0, 0], ["Tm", "1b", "1/3", "2/3", 0.3528], ["C", "1c", "2/3", "1/3", 0.6748], ["O", "1a", 0, 0, 0.2823], ["O", "1b", "1/3", "2/3", 0.0775], ["N", "1c", "2/3", "1/3", 0.5238], ["N", "1c", "2/3", "1/3", 0.8259]], "relaxed_in": "r²SCAN", "starting_structure": "a calculated one from the Open Quantum Materials Database"}, "values": {"refractive_index_at_long_wavelengths": 1.95, "electronic_permittivity": 3.8, "refractive_index_at_589_nm": 1.98, "refractive_index_at_589_nm_by_polarisation": {"across c": 1.86, "along c": 2.22}, "birefringence_at_long_wavelengths": 0.33, "birefringence_at_589_nm": 0.36, "abbe_number": 39, "onset_of_direct_absorption_at_1_per_μm_eV": 6.05, "onset_above_band_gap_eV": 0.82, "onset_of_direct_absorption_at_10_per_μm_eV": 6.38, "direct_absorption_at_589_nm_per_μm": 0, "efficiency_of_an_ideal_solar_cell_0.5_μm_thick_by_direct_absorption_percent": 0.0}, "ground_state": {"method": "r²SCAN", "program": "our DFT code", "energy_above_hull_meV_per_atom": 2, "magnetic_order_without_4f_moments": "none"}, "notes_on_the_results": {"notes": ["Every transition is moved up by 0.83 eV, which makes the least direct gap 5.23 eV, as in HSE06. That is also its band gap.", "The transition across r²SCAN's least direct gap, at Γ, is forbidden or nearly so: its Kane energy 2|p|²/m is under 0.01 eV. The first transition at that point whose mean Kane energy is 1 eV or more lies 0.82 eV higher.", "Direct absorption that is under 1 per μm, but can still matter in a thick piece, begins at the least direct gap of 5.23 eV.", "Some polarisation reaches 1 per μm at 6.01 eV, and at 6.17 eV all of them do, a spread of 0.16 eV. By axis, it is first reached at 6.17 eV across c and 6.01 eV along c.", "Up to 12 eV, the mean ε₂, smoothed by 0.1 eV, has peaks of 7.0 at 7.5 eV, 6.3 at 8.7 eV and 4.3 at 9.7 eV.", "Local fields, which are strong in a molecule or a molecular ion, would lower the index most along its bonds, and can halve the birefringence, though they hardly changed a carbonate's. The 4f electrons of Dy and Tm are held in the core, so every transition from or to them is missing, and the real crystal can absorb light below these onsets.", "The onsets share the error of HSE06's gap. In our tests on crystals other than halides to which it gave 4 to 6 eV, HSE06 missed 14 measured band gaps by 0.4 eV on average, nearly always too narrow, and 28 edges of absorption by as much, either way."]}, "run_times": {"this_property": ["Our DFT code, HSE06 single point with band energies (7 atoms, 75 k-points, bands at 5 k-points): 45 s on 16 vCPUs (Intel Xeon).", "Our DFT code, r²SCAN single point with independent-particle optics (7 atoms, 243 k-points, 56 bands, k·p interpolation between the k-points): 22 s on 4 vCPUs (AMD EPYC).", "Our DFT code, r²SCAN single point with independent-particle optics (7 atoms, 243 k-points, 1 k-point for the optics, 23 empty bands): 14 s on 4 vCPUs (Intel Xeon).", "Together these used 14 vCPU-minutes."]}}